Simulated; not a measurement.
{"material": "amorphous Si₆₄Al₃₆ oxide", "nominal_atomic_percent": {"Al": 12.77, "O": 64.54, "Si": 22.7}, "how_its_cells_were_made": "The learned potential PET-MAD-S 1.6 cooled 6 melts of about 100 atoms (starting temperature 4000 to 4400 K) at 88 to 96 K/ps, with its pressure corrected to DFT's, to 45% of their starting temperature, and then to 300 K in a few ps. VASP, in r²SCAN+rVV10 without spin, then relaxed each glass's atoms and volume at 0 K. Springs kept the hot anions from pairing. So fast a quench leaves more disorder than a real glass has, and the composition may really crystallise or unmix.", "cell": "Number 5 of 6. One cell's values scatter about the glass's.", "atoms_in_the_cell": {"Al": 14, "O": 67, "Si": 23}, "structure": {"method": "A learned potential's quench, last relaxed in r²SCAN+rVV10 by our DFT code.", "cubic_cell_side_angstrom": 11.536, "positions_angstrom": {"Al": [[2.59, 8.63, 8.82], [6.98, 4.02, 7.88], [4.53, 9.41, 1.33], [0.87, 4.38, 6.73], [6.12, 11.21, 10.99], [1.49, 2.34, 0.01], [9.48, 7.6, 5.81], [6.46, 4.54, 2.8], [8.41, 1.66, 2.95], [9.75, 4.79, 7.01], [6.45, 8.56, 10.7], [2.94, 5.11, 4.65], [0.05, 4.55, 1.97], [7.84, 6.41, 0.84]], "O": [[6.14, 9.77, 1.98], [3.66, 9.95, 8.48], [1.81, 3.16, 10.09], [8.71, 10.15, 8.66], [0.2, 7.67, 0.34], [3.78, 1.99, 8.85], [2.82, 1.35, 0.5], [9.29, 2.08, 4.37], [5.68, 7.34, 5.39], [4.89, 0.37, 7.14], [5.26, 5.24, 1.84], [1.56, 5.88, 9.8], [10.15, 4.31, 1.15], [1.89, 3.27, 7.45], [6.27, 9.76, 7.61], [6.44, 9.72, 4.57], [3.62, 4.65, 8.85], [9.38, 0.34, 10.6], [10.89, 7.29, 9.46], [8.65, 7.85, 1.32], [7.84, 5.6, 2.45], [3.07, 6.25, 3.4], [6.12, 2.6, 7.92], [8.99, 5.87, 5.8], [4.2, 8.66, 3.62], [8.66, 4.02, 8.0], [8.4, 8.41, 6.79], [10.82, 8.58, 2.67], [4.27, 9.57, 6.02], [1.76, 7.8, 7.49], [6.27, 7.03, 0.18], [2.42, 3.54, 4.15], [8.88, 7.4, 4.0], [9.57, 4.59, 3.81], [9.24, 1.31, 1.54], [3.45, 10.67, 1.82], [1.93, 1.19, 2.92], [5.89, 0.51, 9.54], [6.19, 0.88, 0.7], [4.46, 1.44, 2.64], [4.47, 4.93, 5.4], [10.86, 3.73, 5.93], [7.21, 8.03, 9.25], [1.29, 9.08, 9.91], [11.18, 7.56, 5.87], [1.6, 5.69, 5.79], [7.57, 10.05, 10.99], [10.24, 9.45, 10.74], [3.69, 7.36, 9.39], [3.87, 5.58, 11.26], [2.02, 8.12, 4.89], [6.89, 5.15, 4.52], [5.15, 9.7, 11.17], [11.43, 1.69, 0.12], [6.85, 2.77, 2.61], [0.02, 3.18, 3.4], [8.58, 9.87, 3.09], [10.76, 4.74, 10.22], [7.03, 0.44, 3.16], [4.1, 7.72, 1.26], [8.32, 5.34, 11.14], [0.33, 6.15, 2.48], [1.81, 8.36, 2.34], [1.48, 3.5, 1.55], [9.09, 2.81, 10.89], [6.39, 5.44, 7.15], [11.29, 5.3, 7.8]], "Si": [[4.75, 10.31, 7.39], [7.64, 9.05, 8.06], [9.02, 10.37, 10.23], [3.21, 5.9, 9.8], [0.42, 7.66, 1.93], [9.23, 8.45, 2.66], [9.55, 4.31, 11.2], [5.97, 1.38, 2.17], [7.01, 10.26, 3.18], [11.48, 8.45, 10.47], [2.79, 7.82, 3.5], [8.46, 5.74, 4.1], [4.78, 6.38, 0.78], [3.15, 0.68, 1.9], [1.22, 7.39, 6.07], [1.62, 2.75, 3.04], [9.84, 1.53, 0.05], [2.77, 3.23, 8.82], [5.14, 8.81, 4.93], [0.02, 5.83, 9.38], [10.3, 3.31, 4.44], [5.19, 1.37, 8.39], [5.77, 5.76, 5.73]]}}, "density": {"method": "The volume that VASP's r²SCAN+rVV10 gave after the learned potential's quench.", "known_error": "It was 4% from the measured density (root mean square) in 45 oxide glasses and dense films.", "g_per_cm3": 2.27}, "thermal_conductivity": {"method": "Calculated by the harmonic theory of Allen and Feldman, in r²SCAN+rVV10 without spin, by our plane-wave PAW DFT code. That relaxed the cell's atoms again at its volume, to 0.003 eV/Å, and found its force constants by perturbation theory, at 500 eV and Γ. They were interpolated to 4×4×4 wavevectors, with the long-ranged forces of the Born charges. A mode's diffusivity sums its couplings to the others by the heat flux, and we gave that sum's delta function a Gaussian's standard deviation of 1.4 meV, which is four spacings of the lower half of the modes. The modes have Bose–Einstein statistics, and the structure is frozen at every temperature. Anharmonicity, the long free paths of sound waves, any electrons' heat and a film's interfaces are left out.", "known_error": "It usually reads low, and it failed its check on films. For about 55 bulk oxide glasses at room temperature, it gave a median 0.8 of the measured value, and 0.65 to 1.1 for eight in ten. About a quarter of those were measured as diffusivities, which we multiplied by our own heat capacities. For 19 oxide and nitride films the median was 0.8 too, but that range was 0.5 to 1.6, and it predicted the changes between one laboratory's films no better than assuming none. In–Zn and In–Ga–Zn oxides read 0.45 to 0.75, and no oxide of Hf or Zr could be checked. Other temperatures are nearly unchecked, and the cold values can be much lower still, as Si₃N₄'s was at 100 K.", "at_300_k_w_per_m_k": 0.895, "along_x_y_and_z_at_300_k_w_per_m_k": [1.01, 0.883, 0.793], "by_temperature_w_per_m_k": {"100 K": 0.431, "150 K": 0.608, "200 K": 0.734, "250 K": 0.826, "300 K": 0.895, "400 K": 0.991, "500 K": 1.05, "600 K": 1.09}}, "dielectric_response": {"method": "Perturbation theory in r²SCAN+rVV10 by our DFT code, on a shifted 2×2×2 mesh, with the ions' part from the harmonic modes at Γ. One soft mode can dominate that part in a cell.", "known_error": "These weren't themselves checked against measurements. In 356 oxide cells both constants were a median 2% above those of a method in VASP, whose static constant erred by about 25% against measured oxides. That one was 1.6 to 1.8 times too high for five of nine films with much La or Zr, and only 0.4 to 0.6 of the four highest measured constants, those of Nb₂O₅, SrTa₂O₆, LaLuO₃ and a bismuth borate.", "electronic_dielectric_constant": 2.21, "static_dielectric_constant": 4.46, "mean_born_charges_e": {"Al": 2.61, "O": -1.63, "Si": 3.15}}, "run_times": ["r²SCAN+rVV10 relaxation, perturbation theory with a field and Allen–Feldman sums in our DFT code (104 atoms): 470 s on 16 vCPUs (AMD EPYC)."]}